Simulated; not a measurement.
{"formula": "CaNi3(CO3)4", "space_group": "R32", "property": "infrared spectrum", "method": {"name": "r²SCAN+U (U = 2.4 eV on Ni), from the harmonic vibrations at Γ and the Born charges, with those charges from Berry phases, and with the electronic permittivity in HSE06", "program": "dft", "known_error": "In our tests of r²SCAN on 200 measured infrared and Raman lines of 41 crystals, half of the frequencies were within 1.6% and nine in ten within 7%, soft ones worst, but no intensity was compared with a measurement; none of those tests was on a magnet."}, "notes": ["In our tests HSE06's electronic permittivity was 5% below the measured one in MnO, and 7 to 25% below PBEsol+U's in four oxides.", "By symmetry, the optical modes are 7A1, seen in Raman spectra alone; 12A2, seen in infrared spectra alone; and 19E, seen in both Raman and infrared spectra.", "Only a few kinds of bond are examined in naming a mode's motion, so it may also stretch others.", "The magnetic order has less symmetry than the atoms, and the modes are averaged over its domains, so any splitting that it causes is left out.", "The lines are at their harmonic, transverse frequencies. Stability away from Γ wasn't calculated. Intensities are areas, averaged over directions and for a mole of the formula as it's written. A relative one has the largest as 100, and is null where symmetry forbids the line. Brackets give the direction of the field that is absorbed. Only the main shares of the kinetic energy are given.", "The remaining notes are on the crystal's structure and ground state.", "In our tests on oxides of divalent Mn or Ni, the gap in r²SCAN with a U was mostly too narrow, by up to 1.8 eV.", "r²SCAN+U can choose the wrong magnetic order, or give one to a crystal that really has none."], "caution": "The crystal's structure or ground state is in some doubt; see the notes after the results.", "structure": {"cell": {"a": 9.466, "c": 7.713}, "sites": [["Ca", "3a", 0, 0, 0], ["Ni", "9d", 0.5435, 0, 0], ["C", "3b", 0, 0, 0.5], ["C", "9e", 0.4547, 0, 0.5], ["O", "9e", 0.5913, 0, 0.5], ["O", "9e", 0.8643, 0, 0.5], ["O", "18f", 0.0109, 0.2078, 0.1823]], "relaxed_in": "r²SCAN+U (U = 2.4 eV on Ni)", "starting_structure": "a calculated one from the Open Quantum Materials Database"}, "values": {"infrared_active_lines": 31, "strongest_line_cm-1": 1411, "its_intensity_km_per_mol": 8091, "total_intensity_km_per_mol": 15921, "highest_polar_longitudinal_frequency_cm-1": 1614, "lines": [{"frequency_cm-1": 52, "symmetry": "A2 (∥ c)", "relative_intensity": 0, "raman_active": false, "kinetic_energy": "O 62%, Ca 24%", "motion": "turns CO₃ groups"}, {"frequency_cm-1": 112, "symmetry": "E (⊥ c)", "relative_intensity": 0, "raman_active": true, "kinetic_energy": "O 40%, Ca 38%, Ni 21%"}, {"frequency_cm-1": 146, "symmetry": "E (⊥ c)", "relative_intensity": 0, "raman_active": true, "kinetic_energy": "O 44%, Ni 44%"}, {"frequency_cm-1": 153, "symmetry": "A1", "relative_intensity": null, "raman_active": true, "kinetic_energy": "Ni 55%, O 35%"}, {"frequency_cm-1": 157, "symmetry": "A2 (∥ c)", "relative_intensity": 0, "raman_active": false, "kinetic_energy": "O 55%, Ni 38%"}, {"frequency_cm-1": 177, "symmetry": "E (⊥ c)", "relative_intensity": 0, "raman_active": true, "kinetic_energy": "O 55%, Ni 34%"}, {"frequency_cm-1": 181, "symmetry": "A2 (∥ c)", "relative_intensity": 2, "raman_active": false, "kinetic_energy": "O 71%, Ni 20%"}, {"frequency_cm-1": 191, "symmetry": "A2 (∥ c)", "relative_intensity": 0, "raman_active": false, "kinetic_energy": "O 75%"}, {"frequency_cm-1": 210, "symmetry": "E (⊥ c)", "relative_intensity": 0, "raman_active": true, "kinetic_energy": "Ni 41%, O 40%, Ca 17%"}, {"frequency_cm-1": 220, "symmetry": "A2 (∥ c)", "relative_intensity": 0, "raman_active": false, "kinetic_energy": "Ni 45%, O 32%, Ca 16%"}, {"frequency_cm-1": 227, "symmetry": "E (⊥ c)", "relative_intensity": 0, "raman_active": true, "kinetic_energy": "O 56%, Ni 38%"}, {"frequency_cm-1": 240, "symmetry": "E (⊥ c)", "relative_intensity": 7, "raman_active": true, "kinetic_energy": "O 73%, Ni 15%"}, {"frequency_cm-1": 270, "symmetry": "A1", "relative_intensity": null, "raman_active": true, "kinetic_energy": "O 61%, Ni 35%"}, {"frequency_cm-1": 278, "symmetry": "E (⊥ c)", "relative_intensity": 3, "raman_active": true, "kinetic_energy": "O 82%", "motion": "shifts CO₃ groups"}, {"frequency_cm-1": 301, "symmetry": "A2 (∥ c)", "relative_intensity": 1, "raman_active": false, "kinetic_energy": "O 58%, Ca 31%"}, {"frequency_cm-1": 323, "symmetry": "E (⊥ c)", "relative_intensity": 0, "raman_active": true, "kinetic_energy": "O 71%", "motion": "stretches Ni–O"}, {"frequency_cm-1": 343, "symmetry": "A2 (∥ c)", "relative_intensity": 1, "raman_active": false, "kinetic_energy": "O 72%, Ni 15%", "motion": "stretches Ni–O"}, {"frequency_cm-1": 355, "symmetry": "E (⊥ c)", "relative_intensity": 11, "raman_active": true, "kinetic_energy": "O 71%, Ni 22%", "motion": "stretches Ni–O"}, {"frequency_cm-1": 358, "symmetry": "A2 (∥ c)", "relative_intensity": 3, "raman_active": false, "kinetic_energy": "O 66%, Ni 22%", "motion": "stretches Ni–O"}, {"frequency_cm-1": 359, "symmetry": "E (⊥ c)", "relative_intensity": 0, "raman_active": true, "kinetic_energy": "O 75%", "motion": "stretches Ni–O"}, {"frequency_cm-1": 378, "symmetry": "E (⊥ c)", "relative_intensity": 1, "raman_active": true, "kinetic_energy": "O 70%, Ni 19%", "motion": "stretches Ni–O"}, {"frequency_cm-1": 404, "symmetry": "A1", "relative_intensity": null, "raman_active": true, "kinetic_energy": "O 85%", "motion": "turns CO₃ groups"}, {"frequency_cm-1": 698, "symmetry": "E (⊥ c)", "relative_intensity": 0, "raman_active": true, "kinetic_energy": "O 93%", "motion": "bends CO₃ groups"}, {"frequency_cm-1": 715, "symmetry": "A1", "relative_intensity": null, "raman_active": true, "kinetic_energy": "O 93%", "motion": "bends CO₃ groups"}, {"frequency_cm-1": 720, "symmetry": "E (⊥ c)", "relative_intensity": 0, "raman_active": true, "kinetic_energy": "O 91%", "motion": "bends CO₃ groups"}, {"frequency_cm-1": 733, "symmetry": "A2 (∥ c)", "relative_intensity": 0, "raman_active": false, "kinetic_energy": "O 92%", "motion": "bends CO₃ groups"}, {"frequency_cm-1": 749, "symmetry": "E (⊥ c)", "relative_intensity": 0, "raman_active": true, "kinetic_energy": "O 90%", "motion": "bends CO₃ groups"}, {"frequency_cm-1": 838, "symmetry": "A2 (∥ c)", "relative_intensity": 3, "raman_active": false, "kinetic_energy": "C 77%, O 23%", "motion": "bends CO₃ groups"}, {"frequency_cm-1": 855, "symmetry": "E (⊥ c)", "relative_intensity": 0, "raman_active": true, "kinetic_energy": "C 75%, O 25%", "motion": "bends CO₃ groups"}, {"frequency_cm-1": 862, "symmetry": "A2 (∥ c)", "relative_intensity": 0, "raman_active": false, "kinetic_energy": "C 75%, O 25%", "motion": "bends CO₃ groups"}, {"frequency_cm-1": 1107, "symmetry": "A1", "relative_intensity": null, "raman_active": true, "kinetic_energy": "O 100%", "motion": "stretches C–O symmetrically"}, {"frequency_cm-1": 1114, "symmetry": "E (⊥ c)", "relative_intensity": 0, "raman_active": true, "kinetic_energy": "O 100%", "motion": "stretches C–O symmetrically"}, {"frequency_cm-1": 1126, "symmetry": "A1", "relative_intensity": null, "raman_active": true, "kinetic_energy": "O 100%", "motion": "stretches C–O symmetrically"}, {"frequency_cm-1": 1411, "symmetry": "E (⊥ c)", "relative_intensity": 100, "raman_active": true, "kinetic_energy": "C 73%, O 27%", "motion": "stretches C–O antisymmetrically"}, {"frequency_cm-1": 1434, "symmetry": "E (⊥ c)", "relative_intensity": 16, "raman_active": true, "kinetic_energy": "C 73%, O 27%", "motion": "stretches C–O antisymmetrically"}, {"frequency_cm-1": 1443, "symmetry": "A1", "relative_intensity": null, "raman_active": true, "kinetic_energy": "C 74%, O 26%", "motion": "stretches C–O antisymmetrically"}, {"frequency_cm-1": 1485, "symmetry": "A2 (∥ c)", "relative_intensity": 1, "raman_active": false, "kinetic_energy": "C 72%, O 27%", "motion": "stretches C–O antisymmetrically"}, {"frequency_cm-1": 1507, "symmetry": "E (⊥ c)", "relative_intensity": 41, "raman_active": true, "kinetic_energy": "C 73%, O 27%", "motion": "stretches C–O antisymmetrically"}]}, "ground_state": {"method": "r²SCAN+U", "program": "dft", "energy_above_hull_meV_per_atom": 22, "magnetic_order": "ferrimagnetic", "kind_of_order_is_decided_in_this_method": false}, "notes_on_the_results": {"notes": ["The Born charges, as means over directions and each element's atoms, are 2.46 for Ca, 2.30 for Ni, 2.41 for C and −1.58 for O. A line's dipole needn't follow from the mean Born charges, since their principal values run from 0.28 to 3.56 for C and from −2.86 to −0.72 for O.", "The remaining notes are on the crystal's structure and ground state.", "The magnetic order is undecided, since the lowest states are too close to rank with confidence.", "The gap depends on the order: in r²SCAN+U and on the same k-points, another state, with opposed spins and no net moment, has a gap that is 0.20 eV wider."]}, "run_times": {"this_property": ["r²SCAN+U finite-difference Γ-point phonons with their ground state (20 atoms, 54 k-points, spin-polarised): 7.4 min on 16 vCPUs (AMD EPYC).", "r²SCAN+U single point with Berry-phase polarisation (20 atoms, 4×4×4 k-mesh, spin-polarised): 36 s on 4 vCPUs (AMD EPYC).", "r²SCAN+U single point with Berry-phase polarisation, 60 runs (20 atoms, 4×4×4 k-mesh, spin-polarised): 13 to 26 s each on 16 vCPUs (AMD EPYC), summing to 17 min.", "HSE06 single point (20 atoms, 3×3×3 k-mesh, spin-polarised): 37 s on 16 vCPUs (AMD EPYC).", "HSE06 DFPT permittivity and Born charges with their ground state (20 atoms, 3×3×3 k-mesh, further k-points of its own for the field's response, spin-polarised): 2.9 min on 32 vCPUs (AMD EPYC).", "Together these used 8.3 vCPU-hours."]}}